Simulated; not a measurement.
{"formula": "LiCO2Br", "space_group": "Pmmn", "property": "relaxed structure and formation energy", "method": {"name": "r²SCAN+rVV10", "program": "dft", "known_error": "On layered crystals in our tests, it missed measured formation enthalpies by 0.08 eV per atom and volumes by 1.9% on average. Its competing phases and elements may have used any of our builds. Put on one zero, their energies agreed within 0.13 meV per atom in nine of ten, but about one magnetic run in fifty ended in another state."}, "notes": ["The hull is built from a list of measured and predicted phases of these elements, in the same method. Most of those were relaxed by a learned potential and then loosely by DFT, which in a few left the potential's cell as it was.", "Our list of phases has no other structure of this formula, so none was compared.", "The gap in r²SCAN+rVV10 is typically 20 to 30% too narrow, by our tests."], "structure": {"origin_choice": 2, "cell": {"a": 4.983, "b": 5.242, "c": 6.595}, "sites": [["Li", "2a", 0.25, 0.25, 0.1072], ["C", "2b", 0.25, 0.75, 0.6142], ["O", "4f", 0.5173, 0.25, 0.3862], ["Br", "2b", 0.25, 0.75, 0.0997]], "relaxed_in": "r²SCAN+rVV10", "before_relaxation": {"source": "a calculated one from the Alexandria database", "space_group": "P2_1/m", "cell": {"a": 5.714, "b": 4.896, "c": 7.479, "beta": 91}, "sites": [["Li", "2e", 0.1148, 0.25, 0.1217], ["C", "2e", 0.7013, 0.25, 0.3689], ["O", "2e", 0.4972, 0.25, 0.3806], ["O", "2e", 0.907, 0.25, 0.3595], ["Br", "2e", 0.7644, 0.25, 0.9024]]}}, "values": {"formation_energy_eV_per_atom": -1.478, "energy_above_hull_meV_per_atom": 47, "cohesive_energy_eV_per_atom": 4.78, "band_gap_eV": 4.86, "gap_is_direct": true, "least_direct_gap_eV": 4.86, "density_g_per_cm3": 2.52, "volume_Å3_per_atom": 17.23, "magnetic_order": "none", "dimensions_of_bonding": 2, "is_polar": false, "nearest_neighbours_Å": {"C–O": 1.16, "Li–O": 2.27, "Li–Br": 2.62}, "neighbours": {"Li": "2 O at 2.27 Å (72° apart) and 4 Br (2 at 2.62 and 2 at 2.84 Å) [LiO₂Br₄ octahedron, angles 72 to 123°]", "C": "2 O at 1.16 Å (180° apart)", "O": "1 C at 1.16 Å and 1 Li at 2.27 Å", "Br": "4 Li (2 at 2.62 and 2 at 2.84 Å)"}, "shortest_distances_of_other_pairs_Å": {"Li–C": 3.1, "Li–Li": 3.88}, "lowest_mixture_of_other_formulas": [{"formula": "CO2", "space_group": "Pa-3", "share_of_atoms": 0.6, "formation_energy_eV_per_atom": -1.384, "structure_is_from": "the Materials Project"}, {"formula": "LiBr", "space_group": "Fm-3m", "share_of_atoms": 0.4, "formation_energy_eV_per_atom": -1.736, "structure_is_from": "the Materials Project"}], "energy_above_that_mixture_meV_per_atom": 47}, "notes_on_the_results": {"notes": ["DFT reaches this structure both by itself and after a learned potential has taken the relaxation's first steps. No distortion of lower symmetry was looked for, except any that an order of spins or orbitals brings, so the crystal may be unstable against one.", "The crystal's relaxation began in space group P2_1/m with 10 atoms in the primitive cell, and ended within 0.03 Å of the higher symmetry of space group Pmmn.", "Through its 2 O and 4 Br, Li shares edges with 4 Li, and corners with 4 Li (Li–Br–Li 123 to 178°). That count leaves out C.", "The strongest bonds, judged by their lengths, form layers, and the shortest contact between those is O–O at 3.03 Å.", "The formation energy is relative to bcc Li, graphite, O₂ molecules and solid Br₂.", "No moments survive from a start with parallel spins.", "The band gap is direct, at Γ. The valence bands are as high at the zone-boundary point k = (0, 0, 0.5), to within 0.01 eV. Here k is in the reciprocal axes of the conventional cell."]}, "run_times": {"relaxation_and_ground_state": ["The learned potential PET-MAD, first guess at the structure, which DFT may not use (10 atoms): 14 s on 4 vCPUs (Intel Xeon).", "r²SCAN+rVV10 single point, 2 runs (10 atoms, spin-polarised): 10 s (60 k-points) and 10 s (48 k-points) on 4 vCPUs (Intel Xeon).", "r²SCAN+rVV10 relaxation, 3 runs (10 atoms): from 3 s (60 k-points, 2 steps) to 11 s (60 k-points, 10 steps) on 16 vCPUs (Intel Xeon), summing to 19 s.", "r²SCAN+rVV10 relaxation, 2 runs (10 atoms, 36 k-points, 9 steps): 12 to 15 s each on 4 vCPUs.", "r²SCAN+rVV10 single point with band energies (10 atoms, 60 k-points, bands at 127 k-points): 12 s on 16 vCPUs (Intel Xeon).", "r²SCAN+rVV10 single point with band energies (10 atoms, 60 k-points, bands at 36 k-points): 8 s on 4 vCPUs (Intel Xeon).", "Together these used 13 vCPU-minutes."]}}